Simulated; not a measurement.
{"formula": "C8H2Cl2O4Zn", "space_group": "P2_1/c", "property": "orbital make-up of the electronic states", "method": {"name": "r²SCAN+rVV10, with Löwdin's projections of the states", "program": "our DFT code", "known_error": "In our tests on 61 crystals, our DFT code and VASP agreed within 0.05 eV on a centre and 1 point on a share nine times in ten, but another choice of orbitals often changes a share by 10 to 60% of itself, and typically moves a centre by 0.1 eV, or by 0.3 for an early metal's d and 0.7 for a metal's p."}, "notes": ["Our DFT code projects the states on free atoms' orbitals, made orthogonal by Löwdin's method, and our own script averages over energy, so counts and shares are approximate.", "A shell's centre is the mean energy of the middle 80% of its filled states, over all its element's atoms, and its marks are the means around their 10% and 90% points. Its count includes its share of the bonds, so a formally empty shell has one too.", "In our tests against measurement (in arXiv:1505.05245 and arXiv:2007.11150), r²SCAN put the d states of Zn and Cd 1.6 to 3.2 eV too high.", "Energies are from the valence-band top, and states are counted down to −12 eV, or −17 for Zn 3d. A shell may have gaps between its marks, so its centre is a mean and needn't be a level. Weight in a distant band can pull a mark far out, and the centre too.", "The shares of the highest filled and the lowest empty state are means over any states that are degenerate with them. Those within 0.3 eV can differ, since a flatter band nearby can outweigh that state.", "The rest of the states lies in shells that aren't named, such as most elements' outer s, or in no orbital, as between the atoms. Most metals' empty p shells aren't projected on, so their neighbours' counts and shares take in part of that weight.", "The remaining notes are on the crystal's structure and ground state.", "The gap in r²SCAN+rVV10 is typically 20 to 30% too narrow, by our tests."], "caution": "Some of these results are doubtful; see the notes after them.", "structure": {"cell": {"a": 16.872, "b": 7.081, "c": 7.336, "beta": 98.01}, "sites": [["Zn", "4e", 0.0646, 0.2329, 0.1554], ["H", "4e", 0.2202, 0.1477, 0.9611], ["H", "4e", 0.3044, 0.4812, 0.041], ["C", "4e", 0.0951, 0.5914, 0.4025], ["C", "4e", 0.1478, 0.5086, 0.941], ["C", "4e", 0.181, 0.6402, 0.4516], ["C", "4e", 0.2051, 0.6712, 0.9713], ["C", "4e", 0.2385, 0.4983, 0.48], ["C", "4e", 0.2851, 0.6269, 0.0236], ["C", "4e", 0.3184, 0.5418, 0.5327], ["C", "4e", 0.3419, 0.7308, 0.5575], ["O", "4e", 0.0492, 0.7271, 0.3477], ["O", "4e", 0.0712, 0.0776, 0.9158], ["O", "4e", 0.1111, 0.0364, 0.572], ["O", "4e", 0.1466, 0.0775, 0.2907], ["Cl", "4e", 0.3878, 0.1375, 0.0695], ["Cl", "4e", 0.4393, 0.7076, 0.132]], "relaxed_in": "r²SCAN+rVV10", "starting_structure": "a measured one from the Crystallography Open Database"}, "values": {"filled_shells": {"Zn 3d": {"electrons_per_atom": 9.9, "centre_eV": -4.64, "lower_mark_eV": -6.4, "upper_mark_eV": -3.0}, "H 1s": {"electrons_per_atom": 0.7, "centre_eV": -5.85, "lower_mark_eV": -10.2, "upper_mark_eV": -3.5}, "C 2p": {"electrons_per_atom": 2.4, "centre_eV": -5.16, "lower_mark_eV": -9.7, "upper_mark_eV": -0.9}, "O 2p": {"electrons_per_atom": 4.8, "centre_eV": -3.82, "lower_mark_eV": -8.1, "upper_mark_eV": -1.1}, "Cl 3p": {"electrons_per_atom": 5.0, "centre_eV": -2.91, "lower_mark_eV": -6.3, "upper_mark_eV": -1.0}}, "shares_within_0.3_eV_of_the_valence_band_top_percent": {"C 2p": 56, "Cl 3p": 32, "O 2p": 10, "Zn 3d": 1, "the rest": 1}, "shares_within_0.3_eV_of_the_conduction_band_bottom_percent": {"C 2p": 74, "O 2p": 15, "Cl 3p": 4, "the rest": 7}, "shares_of_the_highest_filled_state_percent": {"C 2p": 53, "Cl 3p": 41, "O 2p": 5, "the rest": 1}, "shares_of_the_lowest_empty_state_percent": {"C 2p": 71, "O 2p": 13, "Cl 3p": 3, "the rest": 11}}, "ground_state": {"method": "r²SCAN+rVV10", "program": "our DFT code", "energy_above_hull_meV_per_atom": 252, "magnetic_order": "none"}, "notes_on_the_results": {"notes": ["What a shell has below the lowest energy that is counted, as in the 2s bands of N, O and F, is left out, so its count can be short. That limit may run through a band here, so the marks and centres of H 1s may depend on it."]}, "run_times": {"this_property": ["Our DFT code, r²SCAN+rVV10 single point with density of states (68 atoms, 48 k-points, 256-point k-mesh for the density of states): 3.5 min on 16 vCPUs (AMD EPYC)."]}}